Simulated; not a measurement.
{"formula": "Nb2FeRuAs2", "space_group": "Pm", "property": "band gap", "method": {"name": "HSE06, without phonons or spin–orbit coupling, but for the values that name the coupling", "program": "dft", "known_error": "In our tests on eight compounds of Cr, Fe, Co or Ni without moments, HSE06's gap was always wider than the measured one, by 0.5 to 2.3 eV, about as much as it lay above plain r²SCAN's."}, "notes": ["In our tests on eight semiconductors of Ru or Ir, HSE06's gaps were 0.3 eV wider than measured on average, and r²SCAN's were the nearer in six.", "The remaining notes are on the crystal's structure and ground state.", "r²SCAN puts the magnetic metals Cr, Fe and Co too low in energy beside many of their compounds, so one that has been made can seem unstable, most of all where that element is among its competing phases."], "structure": {"cell": {"a": 7.12, "b": 4.093, "c": 13.622, "beta": 99.74}, "sites": [["Nb", "1a", 0, 0, 0], ["Nb", "1a", 0.2402, 0, 0.7491], ["Nb", "1a", 0.4874, 0, 0.4865], ["Nb", "1a", 0.7519, 0, 0.2481], ["Nb", "1b", 0.2339, 0.5, 0.2462], ["Nb", "1b", 0.4791, 0.5, 0.9932], ["Nb", "1b", 0.7384, 0.5, 0.7443], ["Nb", "1b", 0.9883, 0.5, 0.4867], ["Fe", "1a", 0.0553, 0, 0.1851], ["Fe", "1a", 0.2996, 0, 0.9333], ["Fe", "1a", 0.8038, 0, 0.4285], ["Fe", "1b", 0.3004, 0.5, 0.4273], ["Ru", "1a", 0.5498, 0, 0.6788], ["Ru", "1b", 0.0513, 0.5, 0.6804], ["Ru", "1b", 0.5538, 0.5, 0.1831], ["Ru", "1b", 0.803, 0.5, 0.9343], ["As", "1a", 0.1171, 0, 0.3686], ["As", "1a", 0.3577, 0, 0.1188], ["As", "1a", 0.6053, 0, 0.8716], ["As", "1a", 0.8616, 0, 0.6097], ["As", "1b", 0.121, 0.5, 0.8725], ["As", "1b", 0.3598, 0.5, 0.6093], ["As", "1b", 0.6165, 0.5, 0.3722], ["As", "1b", 0.8753, 0.5, 0.1241]], "relaxed_in": "r²SCAN", "starting_structure": "a calculated one from the Open Quantum Materials Database"}, "values": {"band_gap_eV": 1.05, "gap_type": "direct", "valence_top_at": "Γ", "conduction_bottom_at": "Γ", "least_direct_gap_eV": 1.05, "band_gap_with_spin_orbit_eV": 1.05}, "ground_state": {"method": "r²SCAN", "program": "dft", "energy_above_hull_meV_per_atom": 59, "band_gap_eV": 0.55, "magnetic_order": "none"}, "notes_on_the_results": {"notes": ["Spin–orbit coupling doesn't change the gap in r²SCAN on this structure, and so is taken not to change HSE06's."]}, "run_times": {"this_property": ["HSE06 single point with band energies (24 atoms, 40 k-points, bands at 3 k-points): 73 s on 32 vCPUs (AMD EPYC).", "r²SCAN+SOC single point with band energies (24 atoms, 40 k-points, with a search for the band edges over many further k-points): 5.2 min on 16 vCPUs (AMD EPYC).", "Together these used 2.0 vCPU-hours.", "Of these, the runs added for a study of the band edges with spin–orbit coupling (methods run: r²SCAN+SOC) used 83 vCPU-minutes.", "A calculation may also rest on runs that weren't added for it."]}}